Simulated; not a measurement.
{"formula": "Cd(C2H6OS)2(SCN)2", "space_group": "P-1", "property": "lattice thermal conductivity", "of": {"temperature_K": 300}, "method": {"name": "the phonons' Boltzmann equation with three-phonon, four-phonon and isotope scattering, and wave-like tunnelling between branches, on forces from r²SCAN+rVV10", "program": "The DFT code, phono3py 4.13 and FourPhonon 1.3, with our own scripts for the force constants", "known_error": "In our tests near 300 K, some in PBEsol, crystals that were too anharmonic for this method or had imaginary modes came out at 0.3 to 4 times the measured value."}, "notes": ["An element's sites are numbered in the order in which the structure lists them.", "Wavevectors q are in the reciprocal axes of the conventional cell.", "The remaining notes are on the crystal's structure and ground state.", "The gap in r²SCAN+rVV10 is typically 20 to 30% too narrow, by our tests."], "caution": "Some of these results are doubtful; see the notes after them.", "structure": {"cell": {"a": 5.837, "b": 7.786, "c": 8.081, "alpha": 112.37, "beta": 103.79, "gamma": 95.83}, "sites": [["N", "2i", 0.2532, 0.8104, 0.897], ["H", "2i", 0.0358, 0.7978, 0.5293], ["H", "2i", 0.1573, 0.435, 0.5891], ["H", "2i", 0.1198, 0.6043, 0.3608], ["H", "2i", 0.3203, 0.0752, 0.5406], ["H", "2i", 0.5257, 0.3003, 0.6869], ["H", "2i", 0.51, 0.1205, 0.772], ["Cd", "1a", 0, 0, 0], ["C", "2i", 0.0281, 0.332, 0.6006], ["C", "2i", 0.4078, 0.1806, 0.6843], ["C", "2i", 0.4116, 0.7742, 0.8327], ["O", "2i", -0.0069, 0.8984, 0.2345], ["S", "2i", 0.181, 0.2736, 0.7857], ["S", "2i", 0.3739, 0.284, 0.2615]], "relaxed_in": "r²SCAN+rVV10", "starting_structure": "a measured one from the Crystallography Open Database"}, "values": {"conductivity_W_per_m_K": null}, "ground_state": {"method": "r²SCAN+rVV10", "program": "dft", "energy_above_hull_meV_per_atom": 238, "magnetic_order": "none"}, "notes_on_the_results": {"notes": ["The conductivity isn't settled, since at 300 K the calculated widths of its phonons are on average 72.6% of their frequencies, counting none as over 100%, and we trust this perturbation theory only up to 8%. Without four-phonon scattering, whose calculated rates are unsure once they are so high, the mean width would be 10.4%. The fitted force constants give no imaginary phonon.", "Much of the heat would pass by tunnelling between modes, which this method overestimates in a crystal of weakly bound layers, chains or molecules. The solution itself came to 3.69 W/(m K), as a mean over directions. That and the figures below may be far off, and count as no values. In our tests, crystals that were too anharmonic mostly came out at 0.4 to 0.9 times their measured conductivities, but CuI at 4 times. The force constants were fitted to the forces in 142 randomly displaced supercells, with Born charges found by perturbation theory with r²SCAN.", "By direction, the solution came to 3.52 W/(m K) along a, 3.43 along b and 3.45 along c, and its principal values are 2.76, 3.66 and 4.66. The lowest lies 37° from b. The lowest isn't settled, since much of it is tunnelling between modes, which this method overestimates across weakly bound layers or chains. The middle principal value, 3.66, may be too high, since 99% of it is tunnelling between modes, which this method overestimates across weakly bound chains or molecules.", "The heat capacity is 1.72 MJ/(m³ K). In displacements as large as classical thermal motion's, the cubic forces are 16% of the harmonic ones. The strongest bonds set that figure, which says little of a loosely held atom. Over all the modes, most of which carry little heat, the phonons' widths are on average 72.6% of their frequencies, and would be 10.4% without four-phonon scattering. Four-phonon collisions make 82% of the scattering of those that carry the heat.", "Half of the heat is carried by phonons below 31 cm⁻¹, and nine tenths below 140, in a spectrum that reaches 3152 and whose widest gap runs from 2156 to 3023. Half is carried by free paths of over 0.39 nm, in modes that hold 0.89% of the heat capacity. Half is carried by phonons that are faster than 1.6 km/s, and half by those that live longer than 0.23 ps. These medians follow whichever modes still carry the heat, so more scattering can raise them.", "By frequency, in steps of 20 cm⁻¹ from zero, the shares of the heat are 27, 36, 13, 6, 3, 3, 3, 2, 1 and 2%, with 5% above 200. By branch, counted from the lowest at each wavevector, the first 6 carry 28, 30, 10, 4, 3 and 3%, and the other 75 together 23%.", "These are the 8 modes with the largest shares of the heat on this mesh of 175 wavevectors, each with its number of equivalent wavevectors, its frequency, speed and lifetime, and their joint share: branch 2 at q = (1/7, 0, 0), ×2, 16 cm⁻¹, 2.2 km/s, 1.3 ps, 7.5%; branch 2 at q = (0, 1/5, −1/5), ×2, 20 cm⁻¹, 2.1 km/s, 0.85 ps, 5.1%; branch 3 at q = (0, 0, 1/5), ×2, 33 cm⁻¹, 3.5 km/s, 0.23 ps, 3.5%; branch 1 at q = (1/7, 0, −1/5), ×2, 16 cm⁻¹, 1.8 km/s, 0.85 ps, 3.3%; branch 1 at q = (0, 1/5, 0), ×2, 13 cm⁻¹, 1.2 km/s, 1.4 ps, 2.7%; branch 1 at q = (1/7, 1/5, −1/5), ×2, 26 cm⁻¹, 1.9 km/s, 0.55 ps, 2.2%; branch 1 at q = (1/7, 0, 0), ×2, 15 cm⁻¹, 1.8 km/s, 0.58 ps, 2.1%; branch 1 at q = (0, 1/5, −1/5), ×2, 15 cm⁻¹, 1.9 km/s, 0.47 ps, 2.1%. The modes nearest Γ also stand for the longer waves that the mesh misses, so their shares, and those of the lowest frequencies, depend on the mesh. The four-phonon rates are sampled at random, so the lifetime and share of a mode that is scattered mostly that way can be far off.", "It would be 5% higher without four-phonon scattering, the same with one isotope of each element, and the same by relaxation times. Tunnelling between modes gives 99% of it, or 3.7 W/(m K), which is left out of the shares of the heat above. In grains of 100 nm, whose walls scatter every phonon, it is 3.69 W/(m K), or 100% as much. That includes 3.7 W/(m K) of tunnelling, which was calculated again with the walls' scattering added to the modes' widths. Of the heat in those grains, tunnelling aside, half is carried below 31 cm⁻¹ and nine tenths below 141, and the lowest three branches carry 67%. Tunnelling isn't calculated again for the mean values without four-phonon scattering and with one isotope of each element, but is held at 3.7 W/(m K).", "By the fitted force constants, the lowest optical mode at Γ is 43 cm⁻¹, with 40% of its kinetic energy on S (38% on S1) and 31% on C (23% on C2); and the lowest mode of the waves that double the cell, at q = (0, 1/2, 0), is 21 cm⁻¹, with 35% of its kinetic energy on S (19% on S1 and 16% on S2), 28% on Cd and 19% on C. Under 40 cm⁻¹ the fit can be off by tens of cm⁻¹, and can hide a weak instability. A mode can be low because its atoms are heavy, so these shares needn't show which atom is held most loosely.", "At 300 K its phonons are strongly damped. Heat then also shifts their frequencies, which is left out, and can change the value by a third or more. The widths and the four-phonon share may be too high, and the conductivity too low, since the crystal has stiff bonds, with phonons up to 3152 cm⁻¹, and where such bonds swing, as in a molecular ion, this method can overstate four-phonon scattering. Hydrogen's zero-point motion is large, and its effect on the force constants is left out. In our test, r²SCAN gave LiH 1.5 times its measured conductivity, and NaH 3 times a pressed pellet's.", "In its harmonic spectrum, by frozen waves, a mode at Γ or on the zone's boundary is too soft, beside the calculation's noise, to be sure of its frequency or that it's real.", "The remaining notes are on the crystal's structure and ground state.", "Its volume ends 6% smaller than in the measured structure from which it began. The calculation leaves out thermal and zero-point expansion."]}, "run_times": {"this_property": ["Drawing of randomly displaced supercells: 7 s on 4 vCPUs (AMD EPYC).", "r²SCAN+rVV10 single point, 146 runs: from 4 s (81 atoms, 3 k-points) to 22 s (135 atoms, 2×2×2 k-mesh) on 16 vCPUs, summing to 23 min.", "r²SCAN DFPT permittivity and Born charges with their ground state (27 atoms, 36 k-points, further k-points of its own for the field's response): 19 s on 16 vCPUs (AMD EPYC).", "phono3py and FourPhonon, phonon Boltzmann transport with three-phonon scattering and randomly sampled four-phonon processes, after a fit of force constants to given forces (27 atoms, 175 three-phonon q-points): 24 min on 16 vCPUs (Intel Xeon).", "Together these used 13 vCPU-hours."]}}